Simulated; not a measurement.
{"film": "amorphous In–Ga–Zn oxide (In:Ga:Zn = 1:3:2)", "defect": "one H in an oxygen vacancy", "method": "Plane-wave PAW DFT in VASP 6.6.1, with the potentials In_d, Ga_d_GW, Zn, O and H, at 450 eV, in a periodic amorphous cell of about 72 metal atoms, made self-consistent at the one k-point (¼, ¼, ¼). Each run begins with a rough one in PBEsol, which in a charged cell gives a BRMIX warning, as it starts from neutral atoms. Every run is a single point at a structure that r²SCAN relaxed in our DFT code, in a cell that a learned potential had quenched. A defect's structure is a minimum from a search about one site. It needn't be the lowest there, nor its charge the stable one. The cell has one defect for about 100 O, and a uniform background cancels any charge. Its O are matched to the perfect film's by the least movement, which also names any vacant site, and a distance from the defect is from the nearest of that site and its H. r²SCAN and LAK are meta-GGAs, and HSE06 is a screened hybrid. A shift is a core electron's binding energy, as XPS sees it, less its element's mean in the perfect cell. An initial-state shift has no hole, and is that of the depth of r²SCAN's 1s level, for the metals too. A shift with the hole comes from the cost in total energy of taking an electron from one atom's O 1s, In 3d, Ga 2p or Zn 2p shell and out of the cell, while the valence electrons relax, without spin, and the atoms and the other core electrons are held. That cost less the 1s level's depth is set against its mean over eight O, or two atoms of that metal, drawn at random from the perfect cell, and the difference is added to the initial-state shift. A defect's cell is aligned with the perfect one on the levels of the half of the atoms that lie furthest from the defect. The atoms described are any hydroxyl's O, the nearest metal to any H on metal and, where electrons are trapped, the nearby metal or pair of metals whose spheres gain most s electrons in r²SCAN. Beside an H, those must also match the metals that hold the electrons in our DFT code. If that leaves no O or no metal, the most changed one is added, which is that within 4 Å whose 1s level the defect moves most, up or down. In, Ga and Zn count as bonded to O within 2.65, 2.35 and 2.5 Å, and to H within 2.45, 2.2 and 2.25, and H to O within 1.3.", "film's_making": "The film is modelled by 8 cubic, periodic and stoichiometric cells of 168 atoms, with no surface and no hydrogen of their own. A learned potential cooled each from a melt, at 10 K/ps from 1,900 to 700 K, at no pressure. r²SCAN relaxed the cells to zero pressure, though a cube keeps a shear stress of about 1 GPa, and aged them: it put a vacancy (neutral, and +2) or a proton at each O, or a hydride beside each metal atom, relaxed, undid that and relaxed again, and kept any form that was over 0.04 eV lower with no O–O or metal–metal bond. A wider search can still find lower ones. A sputtered or ALD film isn't made so, and its structure may differ.", "known_errors": "An initial-state shift can have the wrong sign beside a defect: in our first 450 or so defects, r²SCAN's hole added 0.4 to 1.0 eV at a hydroxyl, and took 0.3 to 1.0 eV from a metal with trapped electrons, 0.2 ± 0.1 from a hydride's metal and 0.1 ± 0.2 from an O beside a vacancy. Beside a charged defect that was alone, with no free carriers, the shifts would be roughly 0.2 eV higher for each positive charge and lower for each negative one, which can be 100% of them, and that isn't added. The few drawn atoms leave the zero of the shifts with a hole unsure by about 0.04 eV, or 8% of a shift of 0.5 eV. In five defects' cells, a cutoff of 600 eV or four k-points moved r²SCAN's shifts by at most 0.01 eV, or 2% of their mean size. Between gases, such shifts were within about 5% of those of PySCF with all electrons, though each metal had only two or three gases. No larger cell was tried, and no second code has repeated a film.", "lab_check": "Against hydroxyls' measured O 1s shifts in eight crystalline hydroxides and oxyhydroxides, r²SCAN's were 14% (0.16 eV) off on average, mostly too small, which passes our bar of 25%. LAK's and HSE06's were 12% off. In amorphous InGaZnO₄, ZnGa₂O₄ and ZnAl₂O₄, seven separations of O 1s from a metal's line, less the same in that metal's own oxide, were 92% (0.23 eV) off in r²SCAN, which misses that bar, though the sources themselves scatter by 0.1 to 0.3 eV. The shifts of metal–metal bonds in GaSe and InSe had the right sign and were 33% too small, but are too few for a test. No shift at a vacancy or a hydride was checked.", "series": "XPS shifts: single H atoms in oxygen vacancies in amorphous In–Ga–Zn oxide (In:Ga:Zn = 1:3:2)", "cell": {"name": "cell 2, site 142", "atoms_with_no_defect": "In12 Ga36 Zn24 O96", "side_Å": 12.81, "film's_density_g/cm³": 5.48}, "charge": "+1", "hydrogen_is": "H on metal", "metals_about_the_vacant_site_in_the_perfect_film": "InGa2", "atoms_within_4_Å_of_the_defect_or_described_below,_by_their_numbers_in_this_cell,_xyz_in_Å": "the vacant site: -0.06 -0.07 -0.37; H 167: 0.00 0.00 0.00; Ga 22: 1.63 0.51 0.12; Ga 42: -1.10 -0.79 1.10; O 75: -2.39 -1.17 -0.14; O 155: 2.40 -0.69 -1.00; O 81: 1.80 0.49 1.93; O 98: -1.36 0.60 2.26; In 11: -0.42 -0.26 -3.05; O 105: 0.27 3.07 0.09; O 79: -0.66 -2.28 1.99; O 136: 0.65 1.55 -2.96; O 109: -2.27 0.85 -2.44; O 143: 2.64 1.85 -0.66; In 8: -1.25 2.68 1.51; Zn 67: -1.91 -2.62 -1.58; O 89: 1.19 -1.57 -3.25; In 1: -3.52 0.59 -0.66; O 90: 1.87 -2.92 0.79; O 141: -0.40 -3.70 -0.73; Zn 56: 0.36 0.84 3.59; Ga 12: 2.90 -2.39 -0.64; Ga 16: 0.18 -3.64 1.08; O 159: -3.02 2.24 0.61; Zn 68: 1.85 2.84 -2.07; Zn 70: 1.84 3.08 1.54; O 128: -1.92 -1.73 -3.40; O 139: 0.40 2.67 2.93", "atoms": [{"line": "O 1s of atom 155", "is": "the most changed O within 4 Å", "neighbours_(and_how_many_O_each_metal_has)": "Ga at 1.80 Å (4 O), Ga at 1.82 Å (3 O), In at 2.16 Å (6 O)", "from_the_defect_Å": 2.61, "in_the_perfect_film": "Ga at 1.79 Å (4 O), Ga at 1.83 Å (4 O), In at 2.12 Å (6 O)", "moved_from_there_Å": 0.26, "initial-state_shift_in_r²SCAN_eV": 0.19, "of_which_the_change_from_the_perfect_film_eV": 0.29, "shift_with_the_hole_eV": {"r²SCAN": 0.29, "LAK": 0.31, "HSE06": 0.32}}, {"line": "Ga 2p of atom 22", "is": "the nearest metal to an H on metal", "neighbours": "O at 1.81, 1.82 and 1.84 Å; H at 1.72 Å; nearest metal Zn at 2.94 Å", "from_the_defect_Å": 1.72, "in_the_perfect_film": "O at 1.83, 1.83, 1.85 and 1.86 Å; nearest metal Zn at 2.95 Å", "moved_from_there_Å": 0.08, "initial-state_shift_in_r²SCAN_eV": 0.71, "of_which_the_change_from_the_perfect_film_eV": 0.69, "shift_with_the_hole_eV": {"r²SCAN": 0.49, "LAK": 0.49, "HSE06": 0.53}}], "other_atoms_within_4_Å": {"columns": "the atom (and its neighbours), its distance from the defect in Å, its initial-state shift in r²SCAN, and the change in that from the perfect film, in eV", "rows": ["Ga 42 (3 O and 1 H, was 4 O) 1.74 0.95 0.65", "O 75 (InGaZn2) 2.59 0.85 0.29", "O 81 (Ga2Zn) 2.68 0.27 0.16", "O 98 (InGa2Zn) 2.70 0.83 0.17", "In 11 (5 O) 2.71 0.59 0.29", "O 105 (InGaZn) 3.08 0.24 0.11", "O 79 (InGa2) 3.10 0.46 0.22", "O 136 (InGaZn) 3.14 -0.08 0.18", "O 109 (In3Zn) 3.17 0.03 0.14", "O 143 (InGaZn) 3.29 0.07 0.20", "In 8 (5 O) 3.32 0.17 0.05", "Zn 67 (4 O) 3.38 0.62 0.11", "O 89 (InZn2) 3.47 -0.52 0.10", "In 1 (6 O) 3.54 0.02 0.08", "O 90 (Ga3) 3.56 0.27 -0.06", "O 141 (Ga2Zn) 3.66 0.69 0.04", "Zn 56 (5 O) 3.70 0.24 0.10", "Ga 12 (4 O) 3.77 0.34 0.04", "Ga 16 (4 O) 3.80 0.18 0.04", "O 159 (In2Ga) 3.81 -0.08 0.06", "Zn 68 (4 O) 3.87 0.06 0.12", "Zn 70 (4 O) 3.90 0.65 0.10", "O 128 (In2GaZn) 3.92 0.55 0.07", "O 139 (InGaZn2) 3.98 -0.01 0.07"]}, "initial-state_shifts_in_r²SCAN_of_the_cell's_95_O": {"mean_change_from_the_perfect_film_of_the_15_within_4_Å_eV": 0.13, "greatest_eV": {"here": 1.18, "at_the_same_sites_in_the_perfect_film": 1.16}, "number_over_+0.8_eV": {"here": 4, "at_the_same_sites_in_the_perfect_film": 2}}, "rough_addition_to_the_shifts_beside_the_defect_if_it_were_alone,_with_no_background_or_free_carriers,_as_a_point_charge_in_the_film's_calculated_static_permittivity_eV": 0.23, "mean_seconds_for_one_hole_on_16_vCPUs,_with_the_last_two_starting_from_r²SCAN's_orbitals": {"the start in PBEsol": 267, "r²SCAN": 442, "LAK": 405, "HSE06": 2198}, "run_times": ["r²SCAN ground state, with core levels and field gradients, in VASP, 2 runs (168 atoms): 529 to 660 s each on 16 vCPUs (AMD EPYC).", "single points with a core hole in r²SCAN, then LAK, then HSE06, in VASP, 2 runs (168 atoms): 2,656 to 3,968 s each on 16 vCPUs (AMD EPYC).", "LAK ground state, with core levels and field gradients, in VASP (168 atoms): 599 s on 16 vCPUs (AMD EPYC).", "HSE06 ground state, with core levels and field gradients, in VASP (168 atoms): 3,249 s on 16 vCPUs (AMD EPYC)."]}